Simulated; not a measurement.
{"formula": "NaCuAsO4", "space_group": "P2_1/c", "property": "magnetic ground state among collinear orders", "method": {"name": "r²SCAN", "program": "dft", "known_error": "On insulators without a U in our tests, it told rightly whether a magnet has a net moment or is an antiferromagnet in 124 of 135, missed measured ordered moments by 0.4 μB on average, and gave an order to 9 of 22 that really have none. Its competing phases and elements may have used any of our builds. Put on one zero, their energies agreed within 0.13 meV per atom in nine of ten, but about one magnetic run in fifty ended in another state."}, "notes": ["The moments are spins alone, and a site's is that within a sphere whose radius is about 0.4 of its atom's shortest bond.", "A label such as Cu1 counts that element's sites, in the structure's order."], "caution": "Some of these results are doubtful; see the notes after them.", "structure": {"cell": {"a": 5.985, "b": 10.779, "c": 10.401, "beta": 91.46}, "sites": [["Na", "4e", 0.1266, 0.1508, 0.3819], ["Na", "4e", 0.3694, 0.6303, 0.1195], ["Cu", "4e", 0.1546, 0.6189, 0.5122], ["Cu", "4e", 0.3713, 0.1008, 0.7804], ["As", "4e", 0.1266, 0.6206, 0.8235], ["As", "4e", 0.3749, 0.1359, 0.0924], ["O", "4e", 0.105, 0.0303, 0.6677], ["O", "4e", 0.1184, 0.7147, 0.9543], ["O", "4e", 0.1312, 0.7024, 0.685], ["O", "4e", 0.147, 0.0425, 0.0893], ["O", "4e", 0.3459, 0.2331, 0.2161], ["O", "4e", 0.3613, 0.5333, 0.8418], ["O", "4e", 0.3814, 0.5545, 0.3768], ["O", "4e", 0.4015, 0.2047, 0.9487]], "relaxed_in": "r²SCAN", "starting_structure": "a measured one from the Crystallography Open Database"}, "values": {"magnetic_order": "antiferromagnetic", "kind_of_order_is_decided_in_this_method": true, "net_moment_μB_per_formula_unit": 0.0, "site_moments_μB": {"Cu1": [0.68, -0.68], "Cu2": [0.69, -0.69], "O1": [0.05, -0.05], "O2": [0.06, -0.06], "O3": [0.06, -0.06], "O4": [0.05, -0.05], "O5": [0.05, -0.05], "O8": [0.05, -0.05]}, "list_of_orders": [{"order": "the ground state's order (spins opposed in all of the Cu1–Cu1 pairs at 3.16 Å, all of the Cu1–Cu2 pairs at 3.55 Å, all at 3.63 Å, all at 5.22 Å and none at 5.26 Å)", "energy_meV_per_magnetic_atom": -11.0}, {"order": "spins opposed in none of the Cu1–Cu1 pairs at 3.16 Å, all of the Cu1–Cu2 pairs at 3.55 Å, all at 3.63 Å, all at 5.22 Å and all at 5.26 Å", "energy_meV_per_magnetic_atom": -10.3}, {"order": "spins opposed in all of the Cu1–Cu1 pairs at 3.16 Å, none of the Cu1–Cu2 pairs at 3.55 Å, all at 3.63 Å, all at 5.22 Å and all at 5.26 Å", "energy_meV_per_magnetic_atom": -8.4}, {"order": "parallel spins", "energy_meV_per_magnetic_atom": 0}]}, "ground_state": {"method": "r²SCAN", "program": "dft", "energy_above_hull_meV_per_atom": 0}, "notes_on_the_results": {"notes": ["By their coarse meshes of k-points, the list's energies can be several meV off.", "Spins are opposed in all of the Cu1–Cu1 pairs at 3.17 Å and in all of the Cu1–Cu2 pairs at 3.53 Å.", "This is the lowest state found from 53 collinear starts. The list's distances and energies, per Cu, are from rougher runs with fewer k-points, on the structure relaxed from parallel spins. With the two compared states relaxed and with the full k-points, this state lies 12.0 meV per Cu below parallel spins. The list leaves out further states, from −8.3 up.", "Without a U, the gap in r²SCAN of a compound with moments on an open d shell can be several times too narrow."]}}